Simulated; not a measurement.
{"formula": "LaY2TaO7", "space_group": "Cmcm", "property": "surface energy and band edges", "of": {"face": "(0 0 1)", "terminations": ["Y2O3, with 2 O at 1.66 Å beneath it as cut", "2 O, with LaTa at 0.24 Å beneath it as cut"]}, "method": {"name": "r²SCAN on a slab, with HSE06 for the band edges that are marked so", "program": "dft", "known_error": "In our tests on ten faces, ionisation energies were on average 0.4 eV off in HSE06 and 0.8 in r²SCAN, and up to 1.1 and 1.7 too low (MgO), and seven faces' affinities 0.3 and 0.4 eV off on average, and up to 0.9 and 1.2; the surface energy is untested."}, "notes": ["The band edges are the crystal's own, and leave out the face's states in the gap, which either side may hold.", "The cut breaks 10.0 Y–O (2.30 to 2.45 Å), 5.0 La–O (2.40 to 2.44 Å) and 2.5 Ta–O (2.01 Å) bonds per nm², for the two new faces together.", "The slab's two sides differ, so its energy and stress are their means, and any pair of numbers is in the order of the terminations.", "The slab is bare and stoichiometric. A learned potential (PET-OMat) chose its cut and starting positions, from which r²SCAN relaxed it, with its middle held. A reconstruction may have been missed.", "The values leave out spin–orbit coupling.", "The remaining notes are on the crystal's structure and ground state.", "In a wide-gap oxide of Ti, V, Nb, Ta, Mo or W, the gap in r²SCAN is typically 0 to 15% below the measured edge of absorption, by our tests."], "structure": {"cell": {"a": 7.535, "b": 10.581, "c": 7.6}, "sites": [["La", "4a", 0, 0, 0], ["Y", "8g", 0.2333, 0.266, 0.25], ["Ta", "4b", 0, 0.5, 0], ["O", "4c", 0, 0.1451, 0.25], ["O", "4c", 0, 0.4384, 0.25], ["O", "4c", 0, 0.8614, 0.25], ["O", "16h", 0.1919, 0.3741, 0.5317]], "relaxed_in": "r²SCAN", "starting_structure": "a guess, made by putting other elements into another crystal's structure, and relaxing or resizing it with learned potentials", "slab": {"atoms": 66, "thickness_A": 22.8, "surface_cell": {"a": 6.5, "b": 6.5, "gamma": 109.1}}}, "values": {"mean_surface_energy_J_per_m2": 1.28, "ionisation_energy_eV": [5.22, 5.78], "electron_affinity_eV": [0.99, 1.55], "ionisation_energy_hse06_eV": [5.91, 6.44], "electron_affinity_hse06_eV": [0.6, 1.13], "filled_surface_states_above_valence_top_eV": 0.63, "mean_tensile_surface_stress_averaged_over_directions_N_per_m": 0.9, "outer_atoms_move_out_from_slab_middle_A": [{"Y": -0.27, "O": -0.03}, {"O": -0.01}]}, "ground_state": {"method": "r²SCAN", "program": "dft", "energy_above_hull_meV_per_atom": 0, "magnetic_order": "none"}, "run_times": {"this_property": ["The learned potential PET-OMat, first guess at the structure, which DFT may not use (22 atoms): 11 s on 4 vCPUs (AMD EPYC).", "The learned potential PET-OMat, screening and relaxations of candidate slabs, 4 runs: from 2.0 min (at most 128 atoms, 1 face) to 7.9 min (at most 128 atoms, 13 faces) on 16 vCPUs (AMD EPYC), summing to 17 min.", "r²SCAN relaxation in a fixed cell, 6 runs (cell with vacuum): from 20 s (44 atoms, 9 k-points, 6 steps) to 91 s (132 atoms, 6 k-points, 6 steps) on 16 vCPUs (AMD EPYC), summing to 4.8 min.", "r²SCAN single point, 9 runs (cell with vacuum): from 10 s (88 atoms, 2 k-points) to 55 s (132 atoms, 6 k-points) on 16 vCPUs (AMD EPYC), summing to 4.3 min.", "r²SCAN single point, 5 runs: from 12 s (22 atoms, 48 k-points) to 33 s (44 atoms, 4 k-points, cell with vacuum) on 4 vCPUs (AMD EPYC), summing to 1.7 min.", "r²SCAN single point with band energies, 3 runs (cell with vacuum): from 54 s (66 atoms, 16 k-points, bands at 13 k-points) to 2.1 min (132 atoms, 6 k-points, bands at 14 k-points) on 16 vCPUs (AMD EPYC), summing to 4.2 min.", "r²SCAN single point with band energies, 2 runs (22 atoms, bands at 1 k-point): 9 s (3×3×3 k-mesh) and 12 s (36 k-points) on 4 vCPUs (AMD EPYC).", "HSE06 single point with band energies (22 atoms, 3×3×3 k-mesh, bands at 4 k-points): 16 s on 16 vCPUs (AMD EPYC).", "HSE06 single point, 3 runs (cell with vacuum): from 29 s (44 atoms, 4 k-points) to 77 s (88 atoms, 2 k-points) on 16 vCPUs (AMD EPYC), summing to 2.7 min.", "Together these used 8.9 vCPU-hours.", "These runs were for 3 cuts of its faces together."]}}